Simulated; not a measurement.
{"formula": "C18H16CdN14O2", "space_group": "P-1", "property": "Bader charges", "method": {"name": "r²SCAN+rVV10, with Bader's analysis of the density", "program": "our DFT code", "known_error": "In our tests on over 100 crystals, our DFT code's and VASP's mean charges of an element differed by 0.01 e in the median, and by about 0.3 e at most, in perchlorates, where our DFT code's match a calculation with all the electrons."}, "notes": ["Sites are numbered by element in the order of the structure's list, and are given only where an element's atoms differ by 0.05 e or more.", "A Bader charge is not an oxidation state: in a salt it's usually smaller, and in an alloy it also counts how the atoms share the space.", "Our own script averages the atoms' charges, and gives any maximum of the density on a bond between two like atoms of a non-metal or metalloid to those atoms.", "The remaining notes are on the crystal's structure and ground state.", "The gap in r²SCAN+rVV10 is typically 20 to 30% too narrow, by our tests."], "values": {"mean_charges_e": {"Cd": 1.36, "C": 0.39, "O": -1.26, "N": -0.69, "H": 0.24}, "charges_of_unlike_sites_e": {"C1": 1.08, "C2": 1.08, "C3": 0.0, "C4": 0.31, "C5": -0.01, "C6": 0.01, "C7": 1.01, "C8": 0.02, "C9": -0.01, "N1": -1.3, "N2": -0.74, "N3": -0.12, "N4": -0.94, "N5": -0.78, "N6": -0.19, "N7": -0.77, "H1": 0.14, "H2": 0.18, "H3": 0.06, "H4": 0.63, "H5": 0.62, "H6": 0.1, "H7": 0.12, "H8": 0.08}, "mean_basin_volumes_Å3": {"Cd": 14.7, "C": 9.5, "O": 18.4, "N": 13.0, "H": 4.8}}, "structure": {"cell": {"a": 7.392, "b": 7.698, "c": 9.393, "alpha": 98.61, "beta": 96.7, "gamma": 110.81}, "sites": [["Cd", "1a", 0, 0, 0], ["C", "2i", 0.0847, 0.0938, 0.3522], ["C", "2i", 0.1171, 0.3548, 0.2907], ["C", "2i", 0.2584, 0.7248, 0.5078], ["C", "2i", 0.2788, 0.5603, 0.5379], ["C", "2i", 0.356, 0.8949, 0.6079], ["C", "2i", 0.3914, 0.5633, 0.6685], ["C", "2i", 0.4103, 0.9176, 0.1623], ["C", "2i", 0.4749, 0.9018, 0.7376], ["C", "2i", 0.4883, 0.7339, 0.7674], ["O", "2i", 0.1941, 0.2529, 0.9046], ["N", "2i", 0.0521, 0.1705, 0.2356], ["N", "2i", 0.166, 0.2191, 0.4756], ["N", "2i", 0.1809, 0.7011, 0.0012], ["N", "2i", 0.1863, 0.3864, 0.4349], ["N", "2i", 0.2453, 0.884, 0.0669], ["N", "2i", 0.3016, 0.6277, 0.0534], ["N", "2i", 0.4481, 0.7594, 0.1555], ["H", "2i", 0.0421, 0.943, 0.3447], ["H", "2i", 0.1174, 0.4623, 0.2291], ["H", "2i", 0.1668, 0.7202, 0.4072], ["H", "2i", 0.2324, 0.3843, 0.9598], ["H", "2i", 0.3137, 0.247, 0.8715], ["H", "2i", 0.3425, 0.0241, 0.5849], ["H", "2i", 0.4037, 0.4336, 0.6909], ["H", "2i", 0.4241, 0.2632, 0.1308]], "relaxed_in": "r²SCAN+rVV10", "starting_structure": "a measured one from the Crystallography Open Database"}, "ground_state": {"method": "r²SCAN+rVV10", "program": "our DFT code", "energy_above_hull_meV_per_atom": 229, "magnetic_order": "none"}, "run_times": {"this_property": ["Our DFT code, r²SCAN+rVV10 single point with Bader charges (51 atoms, 100 k-points): 38 s on 16 vCPUs (AMD EPYC)."]}}